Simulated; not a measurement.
{"formula": "LaPt2Ga", "space_group": "Pnma", "property": "optical response and colour of a metal", "method": {"name": "r²SCAN", "program": "dft", "known_error": "In our tests on 21 metals, its reflectance near 633 nm missed the measured one by 4 percentage points in the median, but by 19 to 28 in copper, TiN and AuAl₂, and in an earlier test by 38 in VN."}, "notes": ["The spectrum is that of independent particles, without local fields or spin–orbit coupling. The free electrons' damping isn't calculated, but taken as 0.1 eV. The transitions between bands are smeared by 0.1 eV, and their lifetimes, which would smooth peaks and dips, are left out.", "A reflectance is a flat surface's at normal incidence, and the colour is that of its mirror reflection in daylight. They and ε are means over polarisations. The film is free-standing and has that mean ε, and the sunlight is AM1.5G. The sphere is far smaller than the wavelength, and a value for a range is a mean over photon energy.", "r²SCAN misplaces the f levels of La, so the transitions from or to them are unreliable.", "The lowest plasmon is taken as the first energy at which ε₁ rises through zero with an ε₂ under 2, or under 5 if that zero is sharp. The strongest peak of energy loss can lie far higher. Over 8 eV ε₁ often grazes zero, so the plasmon can be many eV wide, and another zero could have counted. Its energy hasn't been tested against measurement."], "caution": "The crystal's structure or ground state is in some doubt; see the notes after the results.", "values": {"unscreened_plasma_energy_of_free_electrons_eV": 3.34, "least_unscreened_plasma_energy_over_polarisations_eV": 3.03, "polarisation_of_plasmon_and_onset": "along b", "lowest_plasmon_eV": 12.2, "interband_onset_eV": null, "reflectance_percent": {"450 nm": 49, "550 nm": 54, "633 nm": 57, "650 nm": 57}, "permittivity_at_633_nm": {"ε1": -0.58, "ε2": 23}, "interband_ε2": {"0.5 eV": 56, "0.75 eV": 43, "1 eV": 31, "1.25 eV": 22, "1.5 eV": 25, "2 eV": 22, "3 eV": 14, "5 eV": 7.1}, "plasmonic_quality_−ε1/ε2_at_633_nm": 0.03, "colour_CIELAB": {"L*": 79, "a*": 0, "b*": 5, "C*": 5}, "sunlight_absorbed_by_an_opaque_piece_percent": 43, "daylight_through_a_10_nm_film_percent": 23, "width_of_hyperbolic_range_eV": 0.0, "absorption_of_a_small_sphere_in_water_um2_per_um3": {"400 to 700 nm": 15, "700 to 1350 nm": 5.3}, "mean_interband_ε2_from_800_to_2500_nm": 33}, "structure": {"cell": {"a": 7.293, "b": 4.275, "c": 10.679}, "sites": [["La", "4c", 0.1608, 0.25, 0.1391], ["Pt", "4c", 0.1301, 0.25, 0.8094], ["Pt", "4c", 0.2156, 0.25, 0.438], ["Ga", "4c", 0.4676, 0.25, 0.8947]], "relaxed_in": "r²SCAN", "starting_structure": "a calculated one from the Open Quantum Materials Database"}, "ground_state": {"method": "r²SCAN", "program": "dft", "energy_above_hull_meV_per_atom": 0, "magnetic_order": "none"}, "notes_on_the_results": {"notes": ["The free electrons' plasma energy is 3.34 eV (3.1 along a, 3.8 along b and 3.0 along c). The plasmon is given for light polarised along b, where the crystal conducts best. That polarisation's ε₁ first rises through zero at 1.58 eV, but with an ε₂ of 26 that is too damped to count as a plasmon. The lowest zero that is sharp, or has little loss, is the plasmon at 12.20 eV.", "For light polarised along b, the ε₂ of the transitions between bands is already over 1 at 0.3 eV, the lowest energy that is looked at, so no onset is given. A clear window, in which it stays under 1 just above the plasmon, is looked for only where the plasmon lies under 5 eV.", "At 633 nm, by axis, ε is −1.9 + 22i along a, −4.5 + 24i along b and 4.7 + 23i along c. Depending on the polarisation, it reflects 57% along a, 60% along b and 53% along c, a contrast of 7 points.", "The absorption of a small sphere of it in water has no strong, clear peak between 0.5 and 5 eV, but rises to 68 μm² per μm³ by 5 eV. The sphere's plasmon needs ε₁ near −3.5 and a small ε₂.", "From 2.18 eV to 3.51 eV, ε₁ is negative for one polarisation and positive for another, and that is the widest of several such stretches. But to count as hyperbolic it has to be larger in size than ε₂ in both, and no such range is 0.05 eV wide. Within that stretch it comes nearest at 2.52 eV, where ε is −2.7 + 17i along a, −4.1 + 14i along b and 2.5 + 16i along c.", "The remaining notes are on the crystal's structure and ground state.", "Learned potentials relaxed some other structures of this formula and put them higher, and DFT didn't calculate them, so one may still be lower."]}, "run_times": {"this_property": ["r²SCAN single point with independent-particle optics (16 atoms, 160 k-points, 40-point k-mesh for the optics, 307 bands, k·p interpolation between the k-points): 3.8 min on 4 vCPUs (AMD EPYC)."]}}